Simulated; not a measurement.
{"formula": "LaAg3Se3", "space_group": "R-3", "property": "orbital make-up of the electronic states", "method": {"name": "r²SCAN+rVV10, with Löwdin's projections of the states", "program": "our DFT code", "known_error": "In our tests on 61 crystals, our DFT code and VASP agreed within 0.05 eV on a centre and 1 point on a share nine times in ten, but another choice of orbitals often changes a share by 10 to 60% of itself, and typically moves a centre by 0.1 eV, or by 0.3 for an early metal's d and 0.7 for a metal's p."}, "notes": ["Our DFT code projects the states on free atoms' orbitals, made orthogonal by Löwdin's method, and our own script averages over energy, so counts and shares are approximate.", "A shell's centre is the mean energy of the middle 80% of its filled states, over all its element's atoms, and its marks are the means around their 10% and 90% points. Its count includes its share of the bonds, so a formally empty shell has one too.", "Energies are from the valence-band top, and states are counted down to −12 eV, or −17 for La 5d and Se 4p. A shell may have gaps between its marks, so its centre is a mean and needn't be a level. Weight in a distant band can pull a mark far out, and the centre too.", "The shares of the highest filled and the lowest empty state are means over any states that are degenerate with them. Those within 0.3 eV can differ, since a flatter band nearby can outweigh that state.", "The d shell of La is wide enough to take in part of the neighbours' states, so its weight in the filled states can be too high.", "The f shell of La is empty in the free atom, so its count is mixed in from other states, and its weight in the filled states depends much on the projection.", "These states are calculated without spin–orbit coupling, which would split Se 4p.", "The remaining notes are on the crystal's structure and ground state.", "r²SCAN+rVV10 puts Cu's and Ag's filled d levels too high, so such a compound's gap is typically 0.6 to 1.1 eV too narrow, and can close."], "caution": "Some of these results are doubtful; see the notes after them.", "structure": {"cell": {"a": 7.509, "c": 21.143}, "sites": [["Ag", "18f", 0.0031, 0.3497, 0.3731], ["La", "6c", 0, 0, 0.1664], ["Se", "18f", -0.0064, 0.3338, 0.9101]], "relaxed_in": "r²SCAN+rVV10", "starting_structure": "a calculated one, made by putting other elements into a structure from the Materials Project or the Crystallography Open Database and relaxing it with the learned potential PET-OMat"}, "values": {"filled_shells": {"Ag 4d": {"electrons_per_atom": 9.8, "centre_eV": -3.62, "lower_mark_eV": -4.6, "upper_mark_eV": -1.8}, "La 5d": {"electrons_per_atom": 1.9, "centre_eV": null, "lower_mark_eV": null, "upper_mark_eV": -0.9}, "La 4f": {"electrons_per_atom": 0.2, "centre_eV": -1.16, "lower_mark_eV": -3.8, "upper_mark_eV": -0.3}, "Se 4p": {"electrons_per_atom": 4.8, "centre_eV": -2.56, "lower_mark_eV": -4.7, "upper_mark_eV": -0.5}}, "shares_within_0.3_eV_of_the_valence_band_top_percent": {"Se 4p": 68, "Ag 4d": 22, "La 4f": 5, "La 5d": 2, "the rest": 3}, "shares_within_0.3_eV_of_the_conduction_band_bottom_percent": {"Se 4p": 14, "La 5d": 5, "La 4f": 2, "Ag 4d": 1, "the rest": 79}, "shares_of_the_highest_filled_state_percent": {"Se 4p": 71, "Ag 4d": 20, "La 4f": 8, "the rest": 2}, "shares_of_the_lowest_empty_state_percent": {"Se 4p": 9, "La 5d": 4, "the rest": 86}}, "ground_state": {"method": "r²SCAN+rVV10", "program": "our DFT code", "energy_above_hull_meV_per_atom": 34, "magnetic_order": "none"}, "notes_on_the_results": {"notes": ["Part of La 5d lies far down, among the s bands, which pull its lower mark down to −10.9 eV, and can pull its centre too, which comes out at −3.25 eV, so neither is given as a value.", "The rest of the states lies in shells that aren't named, such as most elements' outer s, or in no orbital, as between the atoms. At the conduction-band bottom it is so large that the named shells are a poor description. Most metals' empty p shells aren't projected on, so their neighbours' counts and shares take in part of that weight."]}, "run_times": {"this_property": ["Our DFT code, r²SCAN+rVV10 single point with density of states (14 atoms, 4×4×4 k-mesh, 9×9×9 k-mesh for the density of states): 42 s on 16 vCPUs (AMD EPYC)."]}}